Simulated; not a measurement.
{"formula": "NiPtZn2", "space_group": "Pmmn", "property": "optical response and colour of a metal", "method": {"name": "r²SCAN", "program": "dft", "known_error": "In our tests on 21 metals, its reflectance near 633 nm missed the measured one by 4 percentage points in the median, but by 19 to 28 in copper, TiN and AuAl₂, and in an earlier test by 38 in VN."}, "notes": ["The spectrum is that of independent particles, without local fields or spin–orbit coupling. The free electrons' damping isn't calculated, but taken as 0.1 eV. The transitions between bands are smeared by 0.1 eV, and their lifetimes, which would smooth peaks and dips, are left out.", "A reflectance is a flat surface's at normal incidence, and the colour is that of its mirror reflection in daylight. They and ε are means over polarisations. The film is free-standing and has that mean ε, and the sunlight is AM1.5G. The sphere is far smaller than the wavelength, and a value for a range is a mean over photon energy.", "The lowest plasmon is taken as the first energy at which ε₁ rises through zero with an ε₂ under 2, or under 5 if that zero is sharp. The strongest peak of energy loss can lie far higher. Over 8 eV ε₁ often grazes zero, so the plasmon can be many eV wide, and another zero could have counted. Its energy hasn't been tested against measurement."], "caution": "The crystal's structure or ground state is in some doubt; see the notes after the results.", "structure": {"origin_choice": 2, "cell": {"a": 4.293, "b": 5.58, "c": 4.341}, "sites": [["Ni", "2a", 0.25, 0.25, 0.2159], ["Pt", "2b", 0.25, 0.75, 0.2137], ["Zn", "4e", 0.25, -0.0001, 0.716]], "relaxed_in": "r²SCAN", "starting_structure": "a calculated one from the Alexandria database"}, "values": {"unscreened_plasma_energy_of_free_electrons_eV": 6.5, "least_unscreened_plasma_energy_over_polarisations_eV": 5.53, "polarisation_of_plasmon_and_onset": "along a", "lowest_plasmon_eV": 13.61, "interband_onset_eV": null, "reflectance_percent": {"450 nm": 54, "550 nm": 57, "633 nm": 56, "650 nm": 55}, "permittivity_at_633_nm": {"ε1": -3.2, "ε2": 18}, "interband_ε2": {"0.5 eV": 30, "0.75 eV": 18, "1 eV": 18, "1.25 eV": 19, "1.5 eV": 17, "2 eV": 18, "3 eV": 11, "5 eV": 6.9}, "plasmonic_quality_−ε1/ε2_at_633_nm": 0.17, "colour_CIELAB": {"L*": 80, "a*": -1, "b*": 2, "C*": 2}, "sunlight_absorbed_by_an_opaque_piece_percent": 36, "daylight_through_a_10_nm_film_percent": 26, "width_of_hyperbolic_range_eV": 0.0, "absorption_of_a_small_sphere_in_water_um2_per_um3": {"400 to 700 nm": 19, "700 to 1350 nm": 5.9}, "mean_interband_ε2_from_800_to_2500_nm": 19}, "ground_state": {"method": "r²SCAN", "program": "dft", "energy_above_hull_meV_per_atom": 27, "magnetic_order": "none"}, "notes_on_the_results": {"notes": ["The free electrons' plasma energy is 6.50 eV (7.1 along a, 5.5 along b and 6.8 along c). The plasmon is given for light polarised along a, where the crystal conducts best. That polarisation's ε₁ first rises through zero at 4.40 eV, but with an ε₂ of 6.0 that is too damped to count as a plasmon. The lowest zero that is sharp, or has little loss, is the plasmon at 13.61 eV.", "For light polarised along a, the ε₂ of the transitions between bands is already over 1 at 0.3 eV, the lowest energy that is looked at, so no onset is given. A clear window, in which it stays under 1 just above the plasmon, is looked for only where the plasmon lies under 5 eV.", "At 633 nm, depending on the polarisation, it reflects 56% along a, 54% along b and 57% along c, a contrast of 3 points.", "The absorption of a small sphere of it in water has no strong, clear peak between 0.5 and 5 eV, but rises to 59 μm² per μm³ by 5 eV. The sphere's plasmon needs ε₁ near −3.5 and a small ε₂.", "From 4.28 eV to 5.69 eV, ε₁ is negative for one polarisation and positive for another, and that is the widest of several such stretches. But to count as hyperbolic it has to be larger in size than ε₂ in both, and no such range is 0.05 eV wide. Within that stretch it comes nearest at 4.52 eV, where ε is 0.33 + 6.3i along a, 1.1 + 6.1i along b and −1.2 + 6.7i along c.", "The remaining notes are on the crystal's structure and ground state.", "The crystal lies 27 meV per atom above another structure of this formula, one from OQMD in space group I4/mmm."]}, "run_times": {"this_property": ["r²SCAN single point with independent-particle optics (8 atoms, 588 k-points, 294-point k-mesh for the optics, 118 bands, k·p interpolation between the k-points): 2.1 min on 4 vCPUs (Intel Xeon)."]}}